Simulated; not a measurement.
{"formula": "C6H4N2O5", "space_group": "P2_12_12_1", "property": "orbital make-up of the electronic states", "method": {"name": "r²SCAN+rVV10, with Löwdin's projections of the states", "program": "our DFT code", "known_error": "In our tests on 61 crystals, our DFT code and VASP agreed within 0.05 eV on a centre and 1 point on a share nine times in ten, but another choice of orbitals often changes a share by 10 to 60% of itself, and typically moves a centre by 0.1 eV, or by 0.3 for an early metal's d and 0.7 for a metal's p."}, "notes": ["Our DFT code projects the states on free atoms' orbitals, made orthogonal by Löwdin's method, and our own script averages over energy, so counts and shares are approximate.", "A shell's centre is the mean energy of the middle 80% of its filled states, over all its element's atoms, and its marks are the means around their 10% and 90% points. Its count includes its share of the bonds, so a formally empty shell has one too.", "Energies are from the valence-band top, and states are counted down to −12 eV. A shell may have gaps between its marks, so its centre is a mean and needn't be a level. Weight in a distant band can pull a mark far out, and the centre too.", "The shares of the highest filled and the lowest empty state are means over any states that are degenerate with them. Those within 0.3 eV can differ, since a flatter band nearby can outweigh that state.", "The rest of the states lies in shells that aren't named, such as most elements' outer s, or in no orbital, as between the atoms.", "The remaining notes are on the crystal's structure and ground state.", "In a crystal of molecules, the gap in r²SCAN+rVV10 was typically 35 to 45% narrower than by G₀W₀ in our tests."], "caution": "Some of these results are doubtful; see the notes after them.", "structure": {"cell": {"a": 5.878, "b": 8.685, "c": 13.116}, "sites": [["C", "4a", 0.0596, 0.1015, 0.0199], ["C", "4a", 0.0681, 0.9677, 0.178], ["C", "4a", 0.1396, 0.4019, 0.3438], ["C", "4a", 0.1458, 0.5362, 0.5044], ["C", "4a", 0.1954, 0.919, 0.2716], ["C", "4a", 0.2456, 0.4375, 0.4347], ["H", "4a", 0.0884, 0.9332, 0.7326], ["H", "4a", 0.1525, 0.1779, 0.97], ["H", "4a", 0.2124, 0.3216, 0.2898], ["H", "4a", 0.2246, 0.5624, 0.5768], ["O", "4a", 0.0459, 0.1076, 0.4569], ["O", "4a", 0.0502, 0.2178, 0.6051], ["O", "4a", 0.1124, 0.0092, 0.7908], ["O", "4a", 0.1211, 0.8162, 0.3247], ["O", "4a", 0.1451, 0.8627, 0.6297], ["N", "4a", 0.0381, 0.6344, 0.9594], ["N", "4a", 0.1624, 0.0699, 0.11]], "relaxed_in": "r²SCAN+rVV10", "starting_structure": "a measured one from the Crystallography Open Database"}, "values": {"filled_shells": {"C 2p": {"electrons_per_atom": 2.5, "centre_eV": -5.31, "lower_mark_eV": -10.0, "upper_mark_eV": -1.1}, "H 1s": {"electrons_per_atom": 0.6, "centre_eV": -6.32, "lower_mark_eV": -10.3, "upper_mark_eV": -4.0}, "O 2p": {"electrons_per_atom": 4.5, "centre_eV": -3.3, "lower_mark_eV": -8.2, "upper_mark_eV": -0.7}, "N 2p": {"electrons_per_atom": 2.2, "centre_eV": -7.29, "lower_mark_eV": -10.3, "upper_mark_eV": -4.2}}, "shares_within_0.3_eV_of_the_valence_band_top_percent": {"O 2p": 57, "C 2p": 34, "N 2p": 7, "the rest": 1}, "shares_within_0.3_eV_of_the_conduction_band_bottom_percent": {"O 2p": 44, "N 2p": 30, "C 2p": 23, "the rest": 2}, "shares_of_the_highest_filled_state_percent": {"O 2p": 55, "C 2p": 36, "N 2p": 7, "the rest": 1}, "shares_of_the_lowest_empty_state_percent": {"O 2p": 42, "N 2p": 29, "C 2p": 27, "the rest": 2}}, "ground_state": {"method": "r²SCAN+rVV10", "program": "our DFT code", "energy_above_hull_meV_per_atom": 480, "magnetic_order": "none"}, "notes_on_the_results": {"notes": ["What a shell has below the lowest energy that is counted, as in the 2s bands of N, O and F, is left out, so its count can be short. That limit may run through a band here, so the marks and centres of C 2p, H 1s and N 2p may depend on it.", "The remaining notes are on the crystal's structure and ground state.", "Its volume ends 7% smaller than in the measured structure from which it began. The calculation leaves out thermal and zero-point expansion."]}, "run_times": {"this_property": ["Our DFT code, r²SCAN+rVV10 single point with density of states (68 atoms, 45 k-points, 350-point k-mesh for the density of states): 2.8 min on 16 vCPUs (AMD EPYC)."]}}